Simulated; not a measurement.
{"formula": "Ag2HgGeSeS3", "space_group": "Cm", "property": "Seebeck coefficient against doping and temperature", "of": {"carriers": "holes"}, "method": {"name": "Boltzmann equation at a constant relaxation time, on HSE06's bands with spin–orbit coupling, as our own script fitted them to its levels and r²SCAN's", "program": "The DFT code and BoltzTraP2 26.3.1", "known_error": "In our tests on 16 doped crystals with gaps under 1 eV in r²SCAN, it missed 66 measured coefficients by 20 μV/K in the median, and nine in ten by under 70."}, "notes": ["BoltzTraP2 interpolated the bands from 414 k-points that symmetry leaves distinct, and misses further points near the edges by about 1 meV.", "Each mass is that of one parabolic band with as many holes and the same conductivity or Seebeck coefficient.", "The values without an axis are for grains of all orientations side by side. In so low a symmetry the axes are the conductivity's principal ones, which are found anew at each doping and temperature.", "While one sign of carrier conducts, the coefficient depends on how the relaxation time changes with energy, and not on its length. The second set of values has scattering in proportion to the density of states, which in doped crystals missed measurements by more, nearly always falling short, and sometimes had the wrong sign.", "The highest power factor is sought among the dopings of 10¹⁷ to 10²¹ per cm³ that give the coefficient the carriers' own sign, and leave the Fermi level within 0.5 eV of the gap.", "Doping only moves the Fermi level in the static crystal's bands, which is crude at 10²¹ per cm³. Phonon drag and polarons are left out, and whether the crystal can be so doped or so heated isn't calculated.", "The remaining notes are on the crystal's structure and ground state.", "r²SCAN puts Cu's and Ag's filled d levels too high, so such a compound's gap is typically 0.6 to 1.1 eV too narrow, and can close."], "caution": "Some of these results are doubtful; see the notes after them.", "values": {"net_doping_per_cm3": [1e+18, 1e+19, 1e+20, 1e+21], "seebeck_coefficient_microvolt_per_K": {"300 K": [574, 380, 212, 78], "600 K": [700, 502, 309, 134], "900 K": [690, 554, 358, 170]}, "seebeck_coefficient_with_scattering_by_density_of_states_microvolt_per_K": {"300 K": [449, 255, 96, 50], "600 K": [594, 398, 213, 84], "900 K": [-360, 438, 280, 116]}, "seebeck_coefficient_by_axis_microvolt_per_K": {"best conducting": {"300 K": [570, 376, 210, 75], "600 K": [693, 495, 302, 123], "900 K": [705, 541, 344, 153]}, "second": {"300 K": [567, 372, 200, 79], "600 K": [697, 499, 307, 141], "900 K": [678, 561, 366, 183]}, "third": {"300 K": [640, 444, 261, 95], "600 K": [745, 547, 350, 166], "900 K": [647, 599, 403, 212]}}, "conductivity_over_relaxation_time_1e18_per_ohm_m_s": {"300 K": [0.034, 0.34, 3.0, 24], "600 K": [0.026, 0.26, 2.5, 22], "900 K": [0.023, 0.22, 2.2, 20]}, "conductivity_over_relaxation_time_by_axis_1e18_per_ohm_m_s": {"best conducting": {"300 K": [0.07, 0.69, 6.1, 48], "600 K": [0.051, 0.51, 5.0, 42], "900 K": [0.043, 0.41, 4.1, 36]}, "second": {"300 K": [0.025, 0.25, 2.2, 16], "600 K": [0.018, 0.18, 1.7, 15], "900 K": [0.016, 0.15, 1.5, 14]}, "third": {"300 K": [0.0078, 0.079, 0.84, 9.5], "600 K": [0.0092, 0.092, 0.93, 9.7], "900 K": [0.011, 0.097, 0.97, 9.9]}}, "undoped_seebeck_coefficient_microvolt_per_K": {"600 K": -623, "900 K": -415}, "undoped_seebeck_coefficient_with_scattering_by_density_of_states_microvolt_per_K": {"600 K": -847, "900 K": -547}, "undoped_seebeck_coefficient_by_axis_microvolt_per_K": {"best conducting": {"600 K": -412, "900 K": -282}, "second": {"600 K": -802, "900 K": -522}, "third": {"600 K": -694, "900 K": -460}}, "undoped_conductivity_over_relaxation_time_1e18_per_ohm_m_s": {"600 K": 0.00024, "900 K": 0.014}, "undoped_conductivity_over_relaxation_time_by_axis_1e18_per_ohm_m_s": {"best conducting": {"600 K": 0.00028, "900 K": 0.015}, "second": {"600 K": 0.00024, "900 K": 0.014}, "third": {"600 K": 0.00021, "900 K": 0.012}}, "undoped_carriers_of_each_sign_per_cm3": {"600 K": 1200000000000000.0, "900 K": 7.7e+16}, "fermi_level_below_the_valence_band_top_eV": {"300 K": [-0.1, -0.04, 0.03, 0.14], "600 K": [-0.28, -0.16, -0.03, 0.12], "900 K": [-0.48, -0.3, -0.12, 0.09]}, "conductivity_mass_in_electron_masses": {"300 K": [0.82, 0.83, 0.93, 1.2], "600 K": [1.1, 1.1, 1.1, 1.3], "900 K": [1.3, 1.3, 1.3, 1.4]}, "seebeck_mass_in_electron_masses": {"300 K": [1.9, 1.9, 2.3, 2.7], "600 K": [2.5, 2.5, 2.5, 2.6], "900 K": [2.5, 2.5, 2.5, 2.4]}, "highest_power_factor_over_relaxation_time_1e10_W_per_m_K2_s": {"300 K": 18, "600 K": 41, "900 K": 57}, "doping_at_that_power_factor_per_cm3": {"300 K": 4e+20, "600 K": 7e+20, "900 K": 1e+21}, "seebeck_coefficient_at_that_power_factor_microvolt_per_K": {"300 K": 129, "600 K": 158, "900 K": 173}, "gap_of_these_bands_eV": 1.04}, "structure": {"cell": {"a": 8.126, "b": 7.978, "c": 7.123, "beta": 124.17}, "sites": [["Ag", "4b", 0, 0.2253, 0], ["Hg", "2a", 0.4688, 0, 0.4895], ["Ge", "2a", 0.9711, 0, 0.4808], ["Se", "2a", 0.3238, 0, 0.7404], ["S", "2a", 0.8569, 0, 0.7018], ["S", "4b", 0.369, 0.2762, 0.2513]], "relaxed_in": "r²SCAN", "starting_structure": "a calculated one from the Open Quantum Materials Database"}, "ground_state": {"method": "r²SCAN", "program": "dft", "energy_above_hull_meV_per_atom": 14, "magnetic_order": "none"}, "notes_on_the_results": {"notes": ["The bands are r²SCAN's, corrected by a fit to HSE06's own levels at 40 k-points. Near the edges the fit misses a point that is left out of it by about 6 meV, on average.", "The bands have a gap of 1.04 eV, against a gap of 0.42 eV in r²SCAN with spin–orbit coupling.", "Within 0.3 eV of their top, the valence bands have maxima at Γ (one valley), at a point near k = (0.86, 0, −0.25) (2 valleys, with one spin, 0.04 eV lower), at the zone-boundary point k = (1, 0, −0.5) (one valley, with one spin, 0.07 eV lower) and at Γ (one valley, 0.08 eV lower). Here k is in the reciprocal axes of the conventional cell. Valleys with a barrier of under 15 meV between them count as one. Where the coupling parts the spins, a valley that is named for a point may lie beside it.", "The undoped crystal's own electrons and holes change the coefficient by 10 μV/K or more up to 10¹⁸ per cm³ at 900 K, and the second set's often at heavier doping and lower temperature too. Those values hang on the gap, and on giving electrons and holes the same relaxation time.", "The undoped values hang on the gap, and the coefficient above all on the assumption that electrons and holes have the same relaxation time. At 600 and 900 K they hold only for a perfect crystal, since a real one's defects can outnumber so few carriers. At 600 K the coefficient can be tens of μV/K off, since the sums count no state over 18 kT from the Fermi level. At 300 K the gap is too wide for the sums to give them."]}, "run_times": {"this_property": ["r²SCAN+SOC single point with band energies, 7 runs (8 atoms, 100 k-points): from 26 s (bands at 33 k-points) to 53 s (bands at 63 k-points) on 16 vCPUs, summing to 5.0 min.", "Gaussian-process model of a hybrid's correction to the bands, 3 runs: 2 to 4 s each on 4 vCPUs (AMD EPYC), summing to 10 s.", "HSE06+SOC single point with band energies, 2 runs (8 atoms, 3×3×3 k-mesh, light settings): 1.9 min (bands at 12 k-points) and 4.1 min (bands at 18 k-points) on 16 vCPUs (AMD EPYC).", "BoltzTraP2, band interpolation and Boltzmann transport (8 atoms, 10 bands, 414 irreducible k-points): 27 s on 4 vCPUs (AMD EPYC).", "BoltzTraP2, band interpolation and search for valleys (8 atoms, 10 bands, 414 irreducible k-points): 22 s on 4 vCPUs (AMD EPYC).", "Together these used 3.0 vCPU-hours."]}}